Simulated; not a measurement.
{"formula": "SnMoO4", "space_group": "I4_1md", "property": "surface energy and work function", "of": {"face": "(1 1 0)", "termination": "half a plane of O, with half a plane of O at 0.51 Å and SnMo at 1.42 Å beneath it as cut"}, "method": {"name": "r²SCAN on a slab", "program": "dft", "known_error": "In our r²SCAN tests on four faces of Fe and Ni, work functions were 0.25 to 1.0 eV too low, and Fe's mean surface energy matched measurement; other magnets' are untested."}, "notes": ["The slab was started in the crystal's magnetic order, and no other was tried at the face.", "The surface stress is rough: in our test on one face of a metal, it went from 0.8 to 1.9 N/m with the mesh and the thickness.", "The moments are sizes, for each element's outermost atoms, however deep those lie. Each is within a sphere whose radius is about 0.4 of its atom's shortest bond, so a change in that bond at the face changes the value by that alone.", "The cut isn't flat, but goes round some atoms.", "The cut breaks 13.3 Sn–O (2.04 to 2.09 Å) and 6.6 Mo–O (2.05 Å) bonds per nm², for the two new faces together.", "The slab is bare and stoichiometric. A learned potential (PET-OMat) chose its cut and starting positions, from which r²SCAN relaxed it. A reconstruction may have been missed, and no other thickness was tried.", "The values leave out spin–orbit coupling.", "The remaining notes are on the crystal's structure and ground state.", "Without a U, r²SCAN can turn an insulating oxide or halide with moments into a metal.", "r²SCAN can give a metal moments that are too large, or that the real one lacks, and can choose the wrong order."], "caution": "Some of these results are doubtful; see the notes after them.", "values": {"surface_energy_J_per_m2": 0.84, "work_function_eV": 5.31, "tensile_surface_stress_averaged_over_directions_N_per_m": -0.3, "outer_atoms_move_out_from_slab_middle_A": {"O": -0.14}, "moment_within_spheres_of_topmost_atoms_μB": {"Mo": 0.01}, "their_moment_within_spheres_in_the_crystal_μB": {"Mo": 1.13}}, "structure": {"cell": {"a": 6.639, "c": 6.411}, "sites": [["Sn", "4a", 0, 0, 0], ["Mo", "4a", 0, 0, 0.5002], ["O", "8b", 0, 0.1931, 0.2509], ["O", "8b", 0, 0.1977, 0.7454]], "relaxed_in": "r²SCAN", "starting_structure": "a calculated one, made by putting other elements into a structure from the Materials Project or the Crystallography Open Database and relaxing it with the learned potential PET-OMat", "slab": {"atoms": 36, "thickness_A": 14.1, "surface_cell": {"a": 5.68, "b": 5.68, "gamma": 111.3}}}, "ground_state": {"method": "r²SCAN", "program": "dft", "energy_above_hull_meV_per_atom": 72, "magnetic_order": "ferromagnetic"}, "notes_on_the_results": {"notes": ["Relaxing moves O atoms by up to 1.6 Å, so the values are of a face that has rearranged, and may no longer end as it was cut."]}, "run_times": {"this_property": ["The learned potential PET-OMat, first guess at the structure, which DFT may not use (12 atoms): 8 s on 4 vCPUs (Intel Xeon).", "The learned potential PET-OMat, screening and relaxations of candidate slabs, 3 runs (at most 96 atoms): from 89 s (1 face) to 5.2 min (13 faces) on 16 vCPUs, summing to 8.2 min.", "r²SCAN relaxation in a fixed cell, 4 runs (spin-polarised, cell with vacuum): from 2.4 min (36 atoms, 49 k-points, 9 steps) to 11 min (72 atoms, 28 k-points, 10 steps) on 16 vCPUs (AMD EPYC), summing to 22 min.", "r²SCAN single point, 8 runs (spin-polarised): from 65 s (12 atoms, 1,400 k-points) to 11 min (72 atoms, 50 k-points, cell with vacuum) on 16 vCPUs (AMD EPYC), summing to 30 min.", "Together these used 16 vCPU-hours.", "These runs were for 4 cuts of its faces together."]}}